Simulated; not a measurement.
{"formula": "SrPd2Au", "space_group": "R-3m", "property": "Mössbauer parameters", "of": {"nucleus": "197Au"}, "method": {"name": "r²SCAN", "program": "dft", "known_error": "Those of linear gold(I) were 11 to 38% too small, and those of square-planar gold(III) up to 1.9 mm/s off, most of all where the measured one is near zero."}, "notes": ["Spin–orbit coupling is left out, which can move the gradients at and beside Au. In our tests it moved some heavy elements' by next to nothing, and Bi's in Bi₂Se₃ by over half.", "The line was fitted to shifts from −1.47 to +2.45 mm/s, so one outside that range may be further off."], "structure": {"cell": {"a": 5.578, "c": 26.946}, "sites": [["Sr", "3a", 0, 0, 0], ["Sr", "6c", 0, 0, 0.1386], ["Pd", "18h", 0.1654, 0.8346, 0.2496], ["Au", "3b", 0, 0, 0.5], ["Au", "6c", 0, 0, 0.3329]], "relaxed_in": "r²SCAN", "starting_structure": "a calculated one from the Alexandria database"}, "values": {"sites": {"Au1": {"isomer_shift_mm_per_s": null, "quadrupole_splitting_mm_per_s": -3.58, "Vzz_1e21_V_per_m2": -33.8, "asymmetry": 0, "Vzz_axis": "along c"}, "Au2": {"isomer_shift_mm_per_s": null, "quadrupole_splitting_mm_per_s": -2.74, "Vzz_1e21_V_per_m2": -25.8, "asymmetry": 0, "Vzz_axis": "along c"}}}, "ground_state": {"method": "r²SCAN", "program": "dft", "energy_above_hull_meV_per_atom": 0, "magnetic_order": "none"}, "notes_on_the_results": {"notes": ["The parameters are for atoms at rest. Velocities are for the γ ray of 77.3 keV. The splitting has the sign of eQVzz, for the ground level's tabulated quadrupole moment Q of +547 mb (Stone, IAEA, INDC(NDS)-0833, 2021). A site's number counts its element's sites in the structure's order.", "At Au1 the isomer shift comes out as +4.11 mm/s.", "At Au2 the isomer shift comes out as +3.37 mm/s.", "By Löwdin's projections in the DFT code, Au1's d orbitals hold 9.65 electrons, and dxy + dx²−y² − (dxz + dyz)/2 − dz² is +0.03, with z along the axis of Vzz; Au2's d orbitals hold 9.71 electrons, and dxy + dx²−y² − (dxz + dyz)/2 − dz² is +0.04, with z along the axis of Vzz. These counts move charge from anions to cations, so they compare only between sites with like neighbours, and to about 0.03 electron. A positive imbalance makes Vzz more positive, but uneven p orbitals, which aren't counted, often outweigh it.", "The isomer shift is against a source in Pt, from the density at the nucleus by a straight line that is fitted to the measured shifts of 12 sites. It misses those by nearly a fifth of their range, so the shift isn't given as a value."]}, "run_times": {"this_property": ["r²SCAN single point with electric field gradients (12 atoms, 864 k-points): 39 s on 4 vCPUs (Intel Xeon).", "r²SCAN single point with electric field gradients on a coarser k-mesh as a check (12 atoms, 392 k-points): 39 s on 4 vCPUs (Intel Xeon).", "r²SCAN single point (12 atoms, 392 k-points): 36 s on 4 vCPUs (AMD EPYC).", "Together these used 7.6 vCPU-minutes."]}}